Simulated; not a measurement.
{"formula": "La2Ru3Ge5", "space_group": "Ibam", "property": "Seebeck coefficient against doping and temperature", "of": {"carriers": "holes"}, "method": {"name": "Boltzmann equation at a constant relaxation time, on HSE06's bands with spin–orbit coupling, as our own script fitted them to its levels and r²SCAN's", "program": "The DFT code and BoltzTraP2 26.3.1", "known_error": "In our tests on five undoped semimetals at 300 K, it had the wrong sign in two, and missed the measured coefficients by 8 to 79 μV/K, while it gave another, Fe₂VAl, a false gap of about 1 eV. In later tests with the DFT code on ScAs and WSi₂, whose bands overlap by over 1 eV, it had the right signs, and missed their small coefficients by up to 7 μV/K. Our only test on a doped crystal whose bands overlap by over 0.1 eV in r²SCAN was Cu₃SbSe₄, which is really a semiconductor, and there it missed measured coefficients by up to 370 μV/K."}, "notes": ["BoltzTraP2 interpolated the bands from 718 k-points that symmetry leaves distinct, and misses further points near the edges by about 8 meV.", "Each mass is that of one parabolic band with as many holes and the same conductivity or Seebeck coefficient. Those are of the holes alone, and count the undoped crystal's own among them.", "The values without an axis are for grains of all orientations side by side.", "While one sign of carrier conducts, the coefficient depends on how the relaxation time changes with energy, and not on its length. The second set of values has scattering in proportion to the density of states, which in doped crystals missed measurements by more, nearly always falling short, and sometimes had the wrong sign. Among undoped semimetals it had the measured sign in CoSi, NbP, NbAs, TaAs and ScAs, but on r²SCAN's bands not in Fe₂VAl.", "Doping only moves the Fermi level in the static crystal's bands, which is crude at 10²¹ per cm³. Phonon drag and polarons are left out, and whether the crystal can be so doped or so heated isn't calculated."], "caution": "Some of these results are doubtful; see the notes after them.", "structure": {"cell": {"a": 10.03, "b": 12.557, "c": 5.929}, "sites": [["La", "8j", 0.2308, 0.3643, 0], ["Ru", "4a", 0, 0, 0.25], ["Ru", "8j", 0.0946, 0.6451, 0], ["Ge", "4b", 0.5, 0, 0.25], ["Ge", "8g", 0, 0.2117, 0.25], ["Ge", "8j", 0.1669, 0.0925, 0]], "relaxed_in": "r²SCAN", "starting_structure": "a calculated one from the Materials Project"}, "values": {"net_doping_per_cm3": [1e+18, 1e+19, 1e+20, 1e+21], "seebeck_coefficient_microvolt_per_K": {"300 K": [22, 23, 34, 20], "600 K": [9, 10, 18, 31], "900 K": [4, 5, 8, 26]}, "seebeck_coefficient_with_scattering_by_density_of_states_microvolt_per_K": {"300 K": [0, 0, -3, -20], "600 K": [-6, -6, -8, -28], "900 K": [-8, -8, -10, -28]}, "seebeck_coefficient_by_axis_microvolt_per_K": {"a": {"300 K": [43, 46, 62, 18], "600 K": [13, 14, 25, 38], "900 K": [11, 11, 16, 35]}, "b": {"300 K": [-1, 0, 11, 41], "600 K": [3, 4, 12, 49], "900 K": [8, 8, 13, 46]}, "c": {"300 K": [18, 19, 27, 17], "600 K": [9, 9, 15, 24], "900 K": [0, 0, 3, 16]}}, "conductivity_over_relaxation_time_1e18_per_ohm_m_s": {"300 K": [42, 42, 46, 79], "600 K": [52, 52, 53, 71], "900 K": [60, 60, 60, 68]}, "conductivity_over_relaxation_time_by_axis_1e18_per_ohm_m_s": {"a": {"300 K": [31, 31, 37, 75], "600 K": [45, 45, 46, 67], "900 K": [54, 54, 54, 64]}, "b": {"300 K": [16, 16, 17, 28], "600 K": [20, 20, 20, 27], "900 K": [23, 23, 23, 27]}, "c": {"300 K": [78, 78, 83, 130], "600 K": [92, 92, 93, 120], "900 K": [100, 100, 100, 110]}}, "undoped_seebeck_coefficient_microvolt_per_K": {"300 K": 22, "600 K": 9, "900 K": 4}, "undoped_seebeck_coefficient_with_scattering_by_density_of_states_microvolt_per_K": {"300 K": 0, "600 K": -6, "900 K": -8}, "undoped_seebeck_coefficient_by_axis_microvolt_per_K": {"a": {"300 K": 43, "600 K": 13, "900 K": 11}, "b": {"300 K": -1, "600 K": 3, "900 K": 8}, "c": {"300 K": 18, "600 K": 9, "900 K": 0}}, "undoped_conductivity_over_relaxation_time_1e18_per_ohm_m_s": {"300 K": 42, "600 K": 52, "900 K": 60}, "undoped_conductivity_over_relaxation_time_by_axis_1e18_per_ohm_m_s": {"a": {"300 K": 31, "600 K": 45, "900 K": 54}, "b": {"300 K": 16, "600 K": 20, "900 K": 23}, "c": {"300 K": 78, "600 K": 92, "900 K": 100}}, "undoped_carriers_of_each_sign_per_cm3": {"300 K": 1.6e+20, "600 K": 2.7e+20, "900 K": 4.5e+20}, "fermi_level_below_the_valence_band_top_eV": {"300 K": [0.25, 0.25, 0.27, 0.38], "600 K": [0.24, 0.24, 0.25, 0.36], "900 K": [0.23, 0.23, 0.24, 0.34]}, "conductivity_mass_in_electron_masses": {"300 K": [0.17, 0.17, 0.18, 0.38], "600 K": [0.25, 0.25, 0.27, 0.46], "900 K": [0.39, 0.39, 0.4, 0.58]}, "seebeck_mass_in_electron_masses": {"300 K": [0.85, 0.86, 0.96, 0.86], "600 K": [0.89, 0.89, 0.93, 0.9], "900 K": [0.94, 0.94, 0.95, 0.92]}, "highest_power_factor_over_relaxation_time_1e10_W_per_m_K2_s": {"300 K": 8.5, "600 K": 8.1, "900 K": 4.6}, "doping_at_that_power_factor_per_cm3": {"300 K": 4e+20, "600 K": 7e+20, "900 K": 1e+21}, "seebeck_coefficient_at_that_power_factor_microvolt_per_K": {"300 K": 38, "600 K": 35, "900 K": 26}, "overlap_of_these_bands_eV": 0.46}, "ground_state": {"method": "r²SCAN", "program": "dft", "energy_above_hull_meV_per_atom": 14, "magnetic_order": "none"}, "notes_on_the_results": {"notes": ["The bands are r²SCAN's, corrected by a fit to HSE06's own levels at 60 k-points. Near the edges the fit misses a point that is left out of it by about 19 meV, on average.", "The bands have an overlap of 0.46 eV, against an overlap of 0.37 eV in r²SCAN with spin–orbit coupling. A narrow gap or an overlap can change much with the method, and these results with it. HSE06 was made self-consistent on a thin k-mesh, which can widen a narrow gap by about 0.05 eV. HSE06 places f bands only roughly, so these results would be unreliable if the narrow f bands of La lay near a band edge, which this calculation doesn't tell.", "Within 0.3 eV of their top, the valence bands have maxima at a point near k = (0, 1, 0.33) (2 valleys), at a point near k = (0.69, 0.01, 0.43) (4 valleys, 0.23 eV lower) and at a point near k = (0.67, 0, 0.33) (4 valleys, 0.27 eV lower). Here k is in the reciprocal axes of the conventional cell. Near the valence band's top the fit misses one of HSE06's own levels by 34 meV, so a valley there may be only the fit's, and the holes' masses and coefficients may be well off. Valleys with a barrier of under 15 meV between them count as one.", "If the real crystal has a gap, even HSE06 may leave it too narrow or closed, since the structure was relaxed without one, which can move the bonds that set it.", "The undoped crystal's own electrons and holes change the coefficient by 10 μV/K or more up to 10²⁰ per cm³ at 300 K, up to 10²¹ at 600 K and up to 10²¹ at 900 K, and the second set's often at heavier doping and lower temperature too. Those values hang on the overlap, and on giving electrons and holes the same relaxation time.", "The undoped values hang on the overlap, and the coefficient above all on the assumption that electrons and holes have the same relaxation time. At 600 and 900 K the two sets disagree even in its sign, so the bands alone don't settle it.", "The highest power factor is sought among the dopings of 10¹⁷ to 10²¹ per cm³ that give the coefficient the carriers' own sign, and leave the Fermi level within 0.5 eV of the overlap. At 900 K it is still rising at one of those limits. At 300, 600 and 900 K its coefficient is under 100 μV/K in size, so the carriers' own conduction of heat would leave a poor thermoelectric.", "The remaining notes are on the crystal's structure and ground state.", "Learned potentials relaxed some other structures of this formula and put them higher, and DFT didn't calculate them, so one may still be lower."]}, "run_times": {"this_property": ["r²SCAN+SOC single point with band energies, 19 runs (20 atoms, 144 k-points): from 47 s (bands at 16 k-points) to 3.9 min (bands at 52 k-points) on 16 vCPUs, summing to 38 min.", "Gaussian-process model of a hybrid's correction to the bands, 5 runs: 4 to 5 s each on 4 vCPUs (AMD EPYC), summing to 21 s.", "HSE06+SOC single point with band energies, 9 runs (20 atoms, 12 k-points, bands at 6 k-points, light settings): 2.7 to 5.3 min each on 32 vCPUs (Intel Xeon), summing to 35 min.", "BoltzTraP2, band interpolation and Boltzmann transport (20 atoms, 16 bands, 718 irreducible k-points): 29 s on 4 vCPUs (AMD EPYC).", "BoltzTraP2, band interpolation and search for valleys (20 atoms, 16 bands, 718 irreducible k-points): 19 s on 4 vCPUs (AMD EPYC).", "Together these used 29 vCPU-hours."]}}